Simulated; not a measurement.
{"material": "amorphous SiO₂/largely crystalline HfO₂ with an oxide layer of 50% Na and 50% Nb", "family": "dipole layers between amorphous silica and largely crystalline hafnia", "design": {"dopant": "Na", "codopant": "Nb", "share": 50}, "added_cations_1e14_per_cm2": {"Na": 3.63, "Nb": 3.63}, "method": "Learned potentials made this structure. NEP89 quenched the two films, and PET-MAD relaxed them, and then, with every mass set to 25 u, melted the middle of the stack at 5000 K, held it at 3200 K for 4.5 ps, cooled it to 1400 K in 9 ps and then to 100 K, and relaxed it. r²SCAN at 500 eV (PAW, Γ point, dipole correction) then relaxed it for up to 12 steps, towards 0.12 eV/Å. Atoms tagged 0 stayed where the potentials put them, and those tagged 2 moved as one body. The undoped stacks' and crystalline oxides' values were calculated beforehand in the DFT code, with the same PAW files. A threshold shift is the vacuum step of a blank, which is the same stack with a layer of HfO₂, less this stack's.", "check_against_measurements": "This method missed its check: for six elements, differences between mean shifts were 0.32 V off, where 0.25 was allowed and predicting no change gives 0.44. That supports a large change's direction, and not its size. The other quantities are unchecked. No measured shift was compared for Na. No measured shift was compared for Nb.", "limits": "There is no silicon channel, gate metal or fixed charge, and the layer was put at the interface by hand. The potentials have no explicit long-range electrostatics. PET-MAD's energies favour large dipoles more than r²SCAN's do, so it probably exaggerates differences between layers. The slab's free faces can set its gap. The melt's height is fixed by an assumed volume for each oxide, which the added thickness mostly repeats.", "note": "This is one small glass. Its step scatters from glass to glass by 0.6 to 1.2 V, depending on the layer, so only the mean of many is a prediction. A state's shares are as the DFT code divides it among the atoms, and another division would give other shares.", "zero_of_the_shifts": "The blank only adds HfO₂ to HfO₂, which should shift nothing, yet its vacuum step lies 0.26 ± 0.05 V from that of the stack with no layer, for an unknown cause. So the zero of these shifts is unsure by about that much, and those from the blank were mostly more negative than the measured ones.", "threshold_shift_of_all_cells_V": {"mean": -1.181, "standard_error": 0.086, "cells": 126, "mean_from_the_stack_with_no_layer": -0.92}, "r2SCAN": {"vacuum_step_hafnia_less_silica_eV": -1.444, "slab_gap_eV": 3.335, "highest_filled_state_shares": {"O": 0.96, "Si": 0.0, "Hf": 0.04, "Nb": 0.0, "Na": 0.0}, "lowest_empty_state_shares": {"O": 0.31, "Si": 0.03, "Hf": 0.0, "Nb": 0.66, "Na": 0.0}, "threshold_shift_V": -0.555, "largest_force_left_eV_per_angstrom": 0.066, "dopants": {"Na": {"effective_coordination_number": 4.25, "oxygen_bond_angstrom": 2.412, "share_of_its_oxygens_on_Si": 0.27, "share_of_its_oxygens_on_Hf": 0.67}, "Nb": {"effective_coordination_number": 4.62, "oxygen_bond_angstrom": 1.916, "share_of_its_oxygens_on_Si": 0.2, "share_of_its_oxygens_on_Hf": 0.75}}, "Si_O_Si_bridges": 46, "oxygens_on_one_Si": 5, "O_O_bonds": 0}, "HSE06_on_that_structure": {"vacuum_step_hafnia_less_silica_eV": -1.55, "slab_gap_eV": 4.465}, "structure_from_the_learned_potentials": {"cell_angstrom": [10.5, 10.5, 29.0], "elements": "O O O O Si O O Si O O O Si O O Si O O Si O O O O O O O O O O Si O Si O Si O O Si O Si O O O O Si O Si O O Si O O Si Si Si O O Si O O O O O Si Si O Si Si O Si Si Si O O O O O O O O O O O Hf Hf O Hf Hf O O O O O O O O O O O O O Hf O Hf O Hf O O O Hf O O O O Hf O O O O O Hf O Hf O Hf Hf Hf Hf Hf Hf Hf Hf O O O Hf Hf O O Hf O O O Hf O Hf O Nb O O O O Na Na Nb O Nb O Nb Na O Na O O O O", "tags": "10111101010011110011001101001001100010001001010101010111000000010100100111211111222121211122212122222212121112221111221211211111212212222222111211111111111111111111", "positions_angstrom": [[1.141, 1.904, 9.968], [8.316, 8.392, 5.447], [4.221, 3.717, 11.77], [0.951, 0.242, 12.088], [0.24, 1.422, 11.228], [8.737, 4.749, 12.347], [6.318, 6.711, 5.268], [4.188, 2.121, 11.671], [1.421, 1.264, 5.522], [6.391, 0.495, 10.202], [6.534, 1.057, 5.947], [5.37, 5.598, 5.96], [4.014, 9.566, 10.208], [4.402, 4.98, 9.469], [8.779, 9.77, 11.094], [10.172, 2.625, 12.133], [9.181, 1.003, 5.588], [1.27, 0.757, 8.819], [9.462, 0.636, 10.536], [7.575, 2.451, 11.651], [0.269, 9.429, 5.723], [5.67, 9.144, 5.755], [5.175, 8.108, 11.698], [3.45, 7.405, 9.246], [2.613, 5.385, 7.563], [5.976, 5.617, 11.645], [7.86, 4.992, 8.124], [8.038, 2.604, 7.305], [4.512, 5.15, 11.075], [3.978, 0.631, 5.723], [2.709, 4.539, 6.179], [9.403, 6.178, 10.083], [3.748, 7.986, 10.803], [3.137, 3.019, 6.476], [5.168, 0.045, 8.02], [8.206, 8.943, 8.347], [1.203, 9.83, 9.64], [0.126, 0.5, 6.106], [1.202, 4.577, 5.586], [2.591, 0.856, 7.892], [2.942, 1.665, 12.594], [9.595, 8.329, 7.768], [6.825, 8.054, 6.029], [3.485, 6.322, 11.515], [2.78, 1.459, 6.391], [4.135, 1.622, 10.132], [8.992, 4.563, 5.785], [5.981, 6.986, 12.585], [10.44, 6.802, 5.794], [7.764, 10.321, 12.244], [10.389, 5.257, 6.267], [1.108, 9.375, 11.2], [3.793, 6.082, 8.404], [2.296, 8.42, 11.642], [9.218, 3.644, 9.938], [6.802, 1.031, 11.665], [3.939, 5.173, 5.291], [8.042, 10.459, 7.781], [7.034, 8.044, 7.658], [0.086, 0.824, 7.718], [4.993, 6.322, 7.36], [9.786, 8.22, 6.153], [7.77, 4.099, 6.775], [8.088, 8.89, 9.943], [9.235, 4.966, 8.994], [4.881, 0.24, 9.594], [6.305, 4.276, 6.116], [5.329, 0.082, 6.397], [8.853, 3.393, 11.494], [7.97, 1.132, 6.67], [10.423, 5.112, 7.902], [10.044, 8.739, 11.508], [7.102, 3.679, 19.493], [9.796, 3.539, 20.151], [5.747, 7.092, 23.678], [1.941, 6.366, 18.761], [7.16, 5.534, 17.733], [5.312, 1.933, 18.429], [4.483, 3.599, 20.139], [3.929, 0.191, 15.284], [8.509, 1.841, 21.915], [1.789, 8.838, 23.304], [4.376, 0.089, 22.205], [1.284, 2.803, 14.64], [9.623, 3.591, 22.205], [5.762, 5.284, 19.464], [5.788, 5.336, 21.722], [4.484, 5.515, 17.866], [5.181, 8.27, 17.778], [10.019, 7.134, 19.969], [8.189, 7.087, 23.73], [2.937, 0.089, 23.729], [3.26, 5.339, 21.916], [7.109, 10.227, 19.276], [0.496, 7.091, 23.676], [3.24, 1.149, 17.517], [5.747, 3.588, 23.68], [0.539, 8.837, 21.719], [2.937, 3.588, 23.732], [1.789, 5.338, 23.304], [8.188, 0.088, 23.728], [7.041, 8.838, 23.305], [9.707, 5.195, 18.138], [1.789, 1.837, 23.304], [4.465, 7.046, 20.036], [0.537, 5.339, 21.718], [4.636, 0.195, 20.141], [0.983, 9.204, 19.614], [6.991, 7.117, 19.761], [3.26, 1.84, 21.916], [8.511, 8.838, 21.915], [8.509, 5.34, 21.914], [8.534, 6.868, 18.55], [2.855, 8.913, 18.796], [6.507, 3.077, 16.396], [9.236, 3.437, 15.863], [8.188, 3.59, 23.732], [5.787, 1.831, 21.722], [8.062, 3.708, 17.476], [0.537, 1.83, 21.72], [10.422, 1.844, 15.834], [1.806, 3.307, 19.497], [7.04, 1.837, 23.306], [5.625, 8.836, 19.599], [2.385, 9.871, 16.854], [0.643, 5.076, 19.57], [3.391, 1.904, 19.417], [5.097, 1.619, 16.457], [4.374, 3.59, 22.208], [6.661, 1.718, 19.786], [2.937, 7.088, 23.73], [5.788, 8.837, 21.722], [0.606, 9.508, 17.707], [9.626, 0.09, 22.203], [7.04, 5.339, 23.306], [3.26, 8.839, 21.915], [0.497, 3.591, 23.674], [4.375, 7.091, 22.205], [5.747, 0.09, 23.678], [0.496, 0.089, 23.676], [9.066, 0.379, 15.945], [0.174, 1.828, 19.539], [6.439, 0.048, 16.502], [9.626, 7.09, 22.203], [3.99, 2.798, 15.189], [3.513, 7.142, 18.002], [8.404, 8.522, 17.465], [1.407, 0.365, 15.321], [8.338, 1.711, 18.343], [9.873, 0.01, 20.074], [5.365, 8.67, 15.453], [5.507, 5.084, 15.664], [8.039, 10.364, 17.385], [2.941, 7.93, 16.336], [9.219, 6.598, 11.957], [0.498, 1.985, 17.618], [2.755, 1.61, 14.464], [2.842, 7.031, 13.614], [0.085, 6.562, 13.076], [10.336, 4.53, 14.153], [5.391, 6.837, 14.057], [1.847, 0.576, 19.809], [7.627, 7.379, 12.614], [5.44, 1.377, 12.457]]}, "structure_after_r2SCAN": {"cell_angstrom": [10.5, 10.5, 29.0], "elements": "O O O O Si O O Si O O O Si O O Si O O Si O O O O O O O O O O Si O Si O Si O O Si O Si O O O O Si O Si O O Si O O Si Si Si O O Si O O O O O Si Si O Si Si O Si Si Si O O O O O O O O O O O Hf Hf O Hf Hf O O O O O O O O O O O O O Hf O Hf O Hf O O O Hf O O O O Hf O O O O O Hf O Hf O Hf Hf Hf Hf Hf Hf Hf Hf O O O Hf Hf O O Hf O O O Hf O Hf O Nb O O O O Na Na Nb O Nb O Nb Na O Na O O O O", "tags": "10111101010011110011001101001001100010001001010101010111000000010100100111211111222121211122212122222212121112221111221211211111212212222222111211111111111111111111", "positions_angstrom": [[1.132, 1.9, 9.967], [8.316, 8.392, 5.447], [4.201, 3.732, 11.763], [0.911, 0.23, 12.084], [0.217, 1.414, 11.214], [8.737, 4.768, 12.317], [6.318, 6.711, 5.268], [4.179, 2.138, 11.634], [1.421, 1.264, 5.522], [6.39, 0.497, 10.198], [6.534, 1.057, 5.947], [5.37, 5.598, 5.96], [3.999, 9.593, 10.207], [4.39, 4.98, 9.465], [8.759, 9.774, 11.086], [10.144, 2.611, 12.118], [9.181, 1.003, 5.588], [1.27, 0.757, 8.819], [9.446, 0.628, 10.513], [7.558, 2.468, 11.645], [0.269, 9.429, 5.723], [5.67, 9.144, 5.755], [5.178, 8.114, 11.662], [3.456, 7.414, 9.235], [2.613, 5.385, 7.563], [5.97, 5.622, 11.615], [7.86, 4.992, 8.124], [8.038, 2.604, 7.305], [4.5, 5.158, 11.067], [3.978, 0.631, 5.723], [2.709, 4.539, 6.179], [9.399, 6.184, 10.073], [3.742, 8.002, 10.787], [3.137, 3.019, 6.476], [5.168, 0.045, 8.02], [8.206, 8.943, 8.347], [1.199, 9.828, 9.631], [0.126, 0.5, 6.106], [1.202, 4.577, 5.586], [2.591, 0.856, 7.892], [2.898, 1.654, 12.482], [9.595, 8.329, 7.768], [6.825, 8.054, 6.029], [3.478, 6.335, 11.502], [2.78, 1.459, 6.391], [4.158, 1.656, 10.09], [8.992, 4.563, 5.785], [5.976, 6.99, 12.551], [10.44, 6.802, 5.794], [7.757, 10.338, 12.241], [10.389, 5.257, 6.267], [1.088, 9.371, 11.187], [3.793, 6.082, 8.404], [2.287, 8.429, 11.625], [9.211, 3.643, 9.929], [6.79, 1.046, 11.658], [3.939, 5.173, 5.291], [8.042, 10.459, 7.781], [7.034, 8.044, 7.658], [0.086, 0.824, 7.718], [4.993, 6.322, 7.36], [9.786, 8.22, 6.153], [7.77, 4.099, 6.775], [8.071, 8.886, 9.941], [9.235, 4.966, 8.994], [4.881, 0.254, 9.587], [6.305, 4.276, 6.116], [5.329, 0.082, 6.397], [8.842, 3.399, 11.483], [7.97, 1.132, 6.67], [10.423, 5.112, 7.902], [10.026, 8.736, 11.487], [6.994, 3.661, 19.342], [9.686, 3.534, 19.983], [5.646, 7.086, 23.514], [1.829, 6.349, 18.602], [7.05, 5.508, 17.587], [5.193, 1.941, 18.28], [4.377, 3.602, 19.978], [3.834, 0.164, 15.148], [8.408, 1.834, 21.752], [1.688, 8.831, 23.141], [4.275, 0.083, 22.041], [1.22, 2.809, 14.534], [9.522, 3.584, 22.041], [5.659, 5.263, 19.306], [5.687, 5.329, 21.558], [4.381, 5.51, 17.7], [5.051, 8.28, 17.624], [9.907, 7.129, 19.801], [8.088, 7.08, 23.567], [2.836, 0.082, 23.565], [3.16, 5.333, 21.753], [7.008, 10.201, 19.103], [0.395, 7.084, 23.513], [3.127, 1.125, 17.363], [5.646, 3.582, 23.516], [0.438, 8.83, 21.556], [2.836, 3.582, 23.569], [1.688, 5.332, 23.141], [8.087, 0.082, 23.565], [6.94, 8.831, 23.142], [9.608, 5.191, 17.965], [1.689, 1.83, 23.141], [4.353, 7.034, 19.867], [0.437, 5.333, 21.554], [4.539, 0.183, 19.976], [0.856, 9.18, 19.447], [6.889, 7.105, 19.601], [3.159, 1.834, 21.752], [8.41, 8.832, 21.752], [8.408, 5.333, 21.751], [8.419, 6.855, 18.381], [2.724, 8.897, 18.634], [6.424, 3.045, 16.262], [9.139, 3.436, 15.72], [8.087, 3.584, 23.568], [5.686, 1.824, 21.559], [7.976, 3.688, 17.338], [0.436, 1.823, 21.557], [10.315, 1.84, 15.664], [1.694, 3.301, 19.317], [6.939, 1.83, 23.143], [5.524, 8.831, 19.435], [2.27, 9.846, 16.707], [0.528, 5.064, 19.402], [3.268, 1.897, 19.254], [5.015, 1.598, 16.319], [4.274, 3.583, 22.045], [6.553, 1.7, 19.622], [2.836, 7.082, 23.566], [5.687, 8.83, 21.558], [0.473, 9.508, 17.552], [9.525, 0.083, 22.04], [6.939, 5.332, 23.143], [3.159, 8.832, 21.751], [0.396, 3.584, 23.51], [4.274, 7.084, 22.042], [5.646, 0.083, 23.514], [0.395, 0.082, 23.513], [8.947, 0.377, 15.766], [0.065, 1.816, 19.378], [6.354, 0.036, 16.369], [9.525, 7.083, 22.039], [3.901, 2.779, 15.069], [3.402, 7.12, 17.849], [8.282, 8.485, 17.269], [1.302, 0.357, 15.185], [8.227, 1.695, 18.208], [9.762, -0.002, 19.911], [5.302, 8.681, 15.352], [5.433, 5.041, 15.529], [7.968, 10.339, 17.226], [2.813, 7.899, 16.177], [9.218, 6.613, 11.939], [0.363, 1.971, 17.454], [2.664, 1.594, 14.352], [2.796, 7.086, 13.603], [0.094, 6.579, 13.039], [10.342, 4.611, 14.18], [5.361, 6.83, 14.009], [1.737, 0.564, 19.639], [7.616, 7.386, 12.597], [5.42, 1.393, 12.438]]}, "run_times": ["melt and quench of 2 cells with the learned potential PET-MAD, 64 runs (164 atoms): 2,143 to 8,063 s each on 4 vCPUs (AMD EPYC, Intel Xeon).", "r²SCAN relaxation, 127 runs (164 atoms): 98 to 1,112 s each on 16 vCPUs (AMD EPYC, Intel Xeon).", "HSE06 single point, 3 runs (164 atoms): 463 to 929 s each on 16 vCPUs (AMD EPYC, Intel Xeon)."]}